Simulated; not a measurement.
{"formula": "Ca2GeSi", "space_group": "P2_1/m", "property": "optical response and colour of a metal", "method": {"name": "r²SCAN", "program": "dft", "known_error": "In our tests on 21 metals, its reflectance near 633 nm missed the measured one by 4 percentage points in the median, but by 19 to 28 in copper, TiN and AuAl₂, and in an earlier test by 38 in VN."}, "notes": ["The spectrum is that of independent particles, without local fields or spin–orbit coupling. The free electrons' damping isn't calculated, but taken as 0.1 eV. The transitions between bands are smeared by 0.1 eV, and their lifetimes, which would smooth peaks and dips, are left out.", "A reflectance is a flat surface's at normal incidence, and the colour is that of its mirror reflection in daylight. They and ε are means over polarisations. The film is free-standing and has that mean ε, and the sunlight is AM1.5G. The sphere is far smaller than the wavelength, and a value for a range is a mean over photon energy.", "The lowest plasmon is taken as the first energy at which ε₁ rises through zero with an ε₂ under 2, or under 5 if that zero is sharp. The strongest peak of energy loss can lie far higher. Over 8 eV ε₁ often grazes zero, so the plasmon can be many eV wide, and another zero could have counted. Its energy hasn't been tested against measurement."], "structure": {"cell": {"a": 5.83, "b": 3.951, "c": 8.688, "beta": 105.19}, "sites": [["Ca", "2e", 0.2041, 0.25, 0.4304], ["Ca", "2e", 0.7082, 0.25, 0.9324], ["Ge", "2e", 0.6399, 0.25, 0.2864], ["Si", "2e", 0.143, 0.25, 0.7853]], "relaxed_in": "r²SCAN", "starting_structure": "a calculated one from the Alexandria database"}, "values": {"unscreened_plasma_energy_of_free_electrons_eV": 2.81, "least_unscreened_plasma_energy_over_polarisations_eV": 2.01, "polarisation_of_plasmon_and_onset": "in the direction in which the crystal conducts best", "lowest_plasmon_eV": 13.11, "interband_onset_eV": null, "reflectance_percent": {"450 nm": 43, "550 nm": 41, "633 nm": 34, "650 nm": 33}, "permittivity_at_633_nm": {"ε1": 13, "ε2": 6.3}, "interband_ε2": {"0.5 eV": 5.4, "0.75 eV": 7.4, "1 eV": 9.9, "1.25 eV": 5.7, "1.5 eV": 4.3, "2 eV": 6.8, "3 eV": 13, "5 eV": 7.2}, "colour_CIELAB": {"L*": 70, "a*": -5, "b*": -4, "C*": 6}, "sunlight_absorbed_by_an_opaque_piece_percent": 62, "daylight_through_a_10_nm_film_percent": 32, "width_of_hyperbolic_range_eV": 0.04, "absorption_of_a_small_sphere_in_water_um2_per_um3": {"400 to 700 nm": 9.4, "700 to 1350 nm": 6.6}, "mean_interband_ε2_from_800_to_2500_nm": 6.8}, "ground_state": {"method": "r²SCAN", "program": "dft", "energy_above_hull_meV_per_atom": 6, "magnetic_order": "none"}, "notes_on_the_results": {"notes": ["The free electrons' plasma energy is 2.81 eV (3.4 along b, 2.8 at 40° from c and 2.0 at 24° from a). The plasmon is given for light polarised in the direction in which the crystal conducts best. That polarisation's ε₁ first rises through zero at 0.88 eV, but with an ε₂ of 7.3 that is too damped to count as a plasmon. The lowest zero that is sharp, or has little loss, is the plasmon at 13.11 eV.", "Up to 8 eV, the mean ε₂ of the transitions between bands has local peaks of 9.9 at 1.0 eV, 15 at 2.5 eV and 15 at 3.4 eV. For light polarised in the direction in which the crystal conducts best, the ε₂ of the transitions between bands is already over 1 at 0.3 eV, the lowest energy that is looked at, so no onset is given. A clear window, in which it stays under 1 just above the plasmon, is looked for only where the plasmon lies under 5 eV.", "At 633 nm, by axis, ε is 8.1 + 3.3i at 38° from c, 12 + 7.2i at 23° from a and 19 + 8.4i along b. Depending on the polarisation, the reflectance runs from 25 to 42%, a contrast of 17 points.", "Between 0.5 and 5 eV, a small sphere of it in water absorbs with its most prominent peak at 1.25 eV, where its cross-section for each volume is 8.9 μm² per μm³ and ε is −0.77 + 7.2i for the polarisation that absorbs most. By 5 eV that cross-section has risen further, to 72. The sphere's plasmon needs ε₁ near −3.5 and a small ε₂.", "From 2.89 eV to 4.50 eV, ε₁ is negative for one polarisation and positive for another, and that is the widest of several such stretches. But to count as hyperbolic it has to be larger in size than ε₂ in both, and no such range is 0.05 eV wide. Within that stretch it comes nearest at 4.28 eV, where ε is −3.8 + 9.7i at 23° from a and 5.0 + 11i at 38° from c."]}, "run_times": {"this_property": ["r²SCAN single point with independent-particle optics (8 atoms, 288 k-points, 144-point k-mesh for the optics, 115 bands, k·p interpolation between the k-points): 1.9 min on 4 vCPUs (AMD EPYC)."]}}